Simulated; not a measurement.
{"series": "The ions of SiEt₄₋ₙ(OMe)ₙ, in the gas", "what_changes": "the number of Et ligands that OMe replaces, n", "about": "These values are gathered from the members' own records, and the series may have further members that aren't given here. A pair of members is compared in the methods that have both. The methods disagree on it if two put it in opposite orders, each by more than any stated margin, and it's otherwise too close to tell if one is within that margin. Signs are counted likewise. A percentage is null where the mean size is within the margin. Agreement between methods doesn't show that they're right.", "quantities": [{"quantity": "the vertical ionisation energy, in eV", "methods_and_checks": ["Single points in PySCF, in a triple-zeta basis with diffuse functions (quadruple zeta for CCSD(T)), on ωB97X-D3(BJ) structures, with a shared spin–orbit shift and, unless the value is vertical, zero-point energy. A member may never have been made. The check that follows covers only the members that are marked as within it. On 58 measured vertical ionisation energies of main-group molecules (all closed-shell, and mostly halides, hydrides and organics), ωB97M-V is off by a mean of 0.14 eV (1.3%), which passes the limit of 3% that was set beforehand, as do its trends."], "members": [{"member": "SiEt4", "ωB97M-V": 9.62, "PBE0-D3(BJ)": 9.24, "r²SCAN-D4": 8.95, "B2GP-PLYP-D3(BJ)": 9.55}, {"member": "SiEt(OMe)3", "ωB97M-V": 9.99, "PBE0-D3(BJ)": 9.55, "r²SCAN-D4": 9.15, "B2GP-PLYP-D3(BJ)": 9.94, "CCSD(T)": 10.19}, {"member": "Si(OMe)4", "ωB97M-V": 10.44, "PBE0-D3(BJ)": 9.88, "r²SCAN-D4": 9.4, "B2GP-PLYP-D3(BJ)": 10.26, "CCSD(T)": 10.69}], "agreement": {"margin": 0.05, "all methods": {"on_each_member's_sign": {"agree": 3, "disagree": 0}, "on_each_pair's_order": {"agree": 3, "disagree": 0}}, "PBE0-D3(BJ) against ωB97M-V": {"on_each_member's_sign": {"agree": 3, "disagree": 0}, "on_each_pair's_order": {"agree": 3, "disagree": 0}, "mean_difference": -0.46, "mean_absolute_difference_as_percent_of_the_mean_size": 4.6, "mean_absolute_difference_in_changes_between_members_as_percent_of_their_mean_size": 22.0}, "r²SCAN-D4 against ωB97M-V": {"on_each_member's_sign": {"agree": 3, "disagree": 0}, "on_each_pair's_order": {"agree": 3, "disagree": 0}, "mean_difference": -0.85, "mean_absolute_difference_as_percent_of_the_mean_size": 8.5, "mean_absolute_difference_in_changes_between_members_as_percent_of_their_mean_size": 45.1}, "B2GP-PLYP-D3(BJ) against ωB97M-V": {"on_each_member's_sign": {"agree": 3, "disagree": 0}, "on_each_pair's_order": {"agree": 3, "disagree": 0}, "mean_difference": -0.1, "mean_absolute_difference_as_percent_of_the_mean_size": 1.0, "mean_absolute_difference_in_changes_between_members_as_percent_of_their_mean_size": 15.9}, "CCSD(T) against ωB97M-V": {"on_each_member's_sign": {"agree": 2, "disagree": 0}, "on_each_pair's_order": {"agree": 1, "disagree": 0}, "mean_difference": 0.225, "mean_absolute_difference_as_percent_of_the_mean_size": 2.2, "mean_absolute_difference_in_changes_between_members_as_percent_of_their_mean_size": 11.1}}}, {"quantity": "the adiabatic ionisation energy, in eV", "methods_and_checks": ["Single points in PySCF, in a triple-zeta basis with diffuse functions (quadruple zeta for CCSD(T)), on ωB97X-D3(BJ) structures, with a shared spin–orbit shift and, unless the value is vertical, zero-point energy. A member may never have been made. Each ion has the lowest form that any start reached. Other isomers weren't searched for, and may lie lower. The check that follows covers only the members that are marked as within it. On 34 measured adiabatic ionisation energies of main-group molecules (mostly small hydrides, halides and alkyls, and none of Ga, In, Sn or Zn), ωB97M-V is off by a mean of 0.16 eV (1.6%), which passes the limit of 3% that was set beforehand, as do its trends."], "members": [{"member": "SiEt4", "ωB97M-V": 8.64, "PBE0-D3(BJ)": 8.45, "r²SCAN-D4": 8.34, "B2GP-PLYP-D3(BJ)": 8.62}, {"member": "SiEt(OMe)3", "ωB97M-V": 8.95, "PBE0-D3(BJ)": 8.76, "r²SCAN-D4": 8.58, "B2GP-PLYP-D3(BJ)": 8.88, "CCSD(T)": 9.02}, {"member": "Si(OMe)4", "ωB97M-V": 9.63, "PBE0-D3(BJ)": 9.3, "r²SCAN-D4": 9.02, "B2GP-PLYP-D3(BJ)": 9.6, "CCSD(T)": 9.82}], "agreement": {"margin": 0.05, "all methods": {"on_each_member's_sign": {"agree": 3, "disagree": 0}, "on_each_pair's_order": {"agree": 3, "disagree": 0}}, "PBE0-D3(BJ) against ωB97M-V": {"on_each_member's_sign": {"agree": 3, "disagree": 0}, "on_each_pair's_order": {"agree": 3, "disagree": 0}, "mean_difference": -0.237, "mean_absolute_difference_as_percent_of_the_mean_size": 2.6, "mean_absolute_difference_in_changes_between_members_as_percent_of_their_mean_size": 14.1}, "r²SCAN-D4 against ωB97M-V": {"on_each_member's_sign": {"agree": 3, "disagree": 0}, "on_each_pair's_order": {"agree": 3, "disagree": 0}, "mean_difference": -0.427, "mean_absolute_difference_as_percent_of_the_mean_size": 4.7, "mean_absolute_difference_in_changes_between_members_as_percent_of_their_mean_size": 31.3}, "B2GP-PLYP-D3(BJ) against ωB97M-V": {"on_each_member's_sign": {"agree": 3, "disagree": 0}, "on_each_pair's_order": {"agree": 3, "disagree": 0}, "mean_difference": -0.04, "mean_absolute_difference_as_percent_of_the_mean_size": 0.4, "mean_absolute_difference_in_changes_between_members_as_percent_of_their_mean_size": 5.1}, "CCSD(T) against ωB97M-V": {"on_each_member's_sign": {"agree": 2, "disagree": 0}, "on_each_pair's_order": {"agree": 1, "disagree": 0}, "mean_difference": 0.13, "mean_absolute_difference_as_percent_of_the_mean_size": 1.4, "mean_absolute_difference_in_changes_between_members_as_percent_of_their_mean_size": 17.6}}}, {"quantity": "the peak of the total cross section for ionisation by electrons, in Å²", "methods_and_checks": ["The binary-encounter-Bethe (BEB) model, on PySCF's Hartree–Fock orbitals with its threshold moved to DFT's ionisation energy, or on G₀W₀'s levels from ωB97X-D3(BJ). Both have core potentials beyond Ne. On 13 measured peak cross sections of main-group molecules (etchants, CO2 and halides of Si, Ga, Ge and Sn), BEB on Hartree–Fock's levels is off by a mean of 1.54 Å² (20.6%), and it misses the limits that were set beforehand (20% in values, 50% in their differences, and 85% of those with the right sign). On those 13, BEB on G₀W₀'s levels is off by 22.7%, and misses the limits too. On 7 more (alcohols, oxides of nitrogen and C2H2), which are too few to judge, the two are off by 12.5% and 20.6%, or 16.1% and 19.5% with a rough value for SiMe4."], "members": [{"member": "SiEt4", "BEB on Hartree–Fock's levels": 25.9, "BEB on G₀W₀'s levels": 28.3}, {"member": "SiEt(OMe)3", "BEB on Hartree–Fock's levels": 20.3, "BEB on G₀W₀'s levels": 23.1}, {"member": "Si(OMe)4", "BEB on Hartree–Fock's levels": 19.1, "BEB on G₀W₀'s levels": 21.5}], "agreement": {"BEB on G₀W₀'s levels against BEB on Hartree–Fock's levels": {"on_each_member's_sign": {"agree": 3, "disagree": 0}, "on_each_pair's_order": {"agree": 3, "disagree": 0}, "mean_difference": 2.53, "mean_absolute_difference_as_percent_of_the_mean_size": 11.6, "mean_absolute_difference_in_changes_between_members_as_percent_of_their_mean_size": 5.9}}}, {"quantity": "the mean static electronic polarisability, in Å³", "methods_and_checks": ["ωB97M-V without its VV10 term, in PySCF, with all electrons in x2c-TZVPPall and diffuse functions. The polarisability is the electronic part alone, from the dipole in small static fields. The check that follows covers only the members that are marked as within it. On 16 measured polarisabilities (of hydrides, halides, three metallocenes and OsO4), ωB97M-V is off by a mean of 0.31 Å³ (3.6%), which passes the limit of 6% that was set beforehand, as do its trends."], "members": [{"member": "SiEt4", "ωB97M-V": 18.6}, {"member": "SiEt(OMe)3", "ωB97M-V": 14.5}, {"member": "Si(OMe)4", "ωB97M-V": 13.1}]}]}